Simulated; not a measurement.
{"material": "amorphous SiO₂/largely crystalline HfO₂ with an oxide layer of 50% P and 50% U", "family": "dipole layers between amorphous silica and largely crystalline hafnia", "design": {"dopant": "U", "codopant": "P", "share": 50}, "added_cations_1e14_per_cm2": {"P": 3.63, "U": 3.63}, "method": "Learned potentials made this structure. NEP89 quenched the two films, and PET-MAD relaxed them, and then, with every mass set to 25 u, melted the middle of the stack at 5000 K, held it at 3200 K for 4.5 ps, cooled it to 1400 K in 9 ps and then to 100 K, and relaxed it. r²SCAN at 500 eV (PAW, Γ point, dipole correction) then relaxed it for up to 12 steps, towards 0.12 eV/Å. Atoms tagged 0 stayed where the potentials put them, and those tagged 2 moved as one body. The undoped stacks' and crystalline oxides' values were calculated beforehand in the DFT code, with the same PAW files. A threshold shift is the vacuum step of a blank, which is the same stack with a layer of HfO₂, less this stack's. In trials with P alone, no chain of bonds joined the silica to the hafnia in 3 of 16 cells. The shift of such a cell is that of two separate faces with the oxide between them, and not of a bonded gate stack.", "check_against_measurements": "This method missed its check: for six elements, differences between mean shifts were 0.32 V off, where 0.25 was allowed and predicting no change gives 0.44. That supports a large change's direction, and not its size. The other quantities are unchecked. No measured shift was compared for P. No measured shift was compared for U.", "limits": "There is no silicon channel, gate metal or fixed charge, and the layer was put at the interface by hand. The potentials have no explicit long-range electrostatics. PET-MAD's energies favour large dipoles more than r²SCAN's do, so it probably exaggerates differences between layers. The slab's free faces can set its gap. The melt's height is fixed by an assumed volume for each oxide, which the added thickness mostly repeats.", "note": "This is one small glass. Its step scatters from glass to glass by 0.6 to 1.2 V, depending on the layer, so only the mean of many is a prediction. A state's shares are as the DFT code divides it among the atoms, and another division would give other shares.", "zero_of_the_shifts": "The blank only adds HfO₂ to HfO₂, which should shift nothing, yet its vacuum step lies 0.26 ± 0.05 V from that of the stack with no layer, for an unknown cause. So the zero of these shifts is unsure by about that much, and those from the blank were mostly more negative than the measured ones.", "threshold_shift_of_all_cells_V": {"mean": -0.467, "standard_error": 0.073, "cells": 119, "mean_from_the_stack_with_no_layer": -0.19}, "left_out_of_the_mean_because": "the gap was under 0.2 eV", "r2SCAN": {"vacuum_step_hafnia_less_silica_eV": -1.831, "slab_gap_eV": 0.046, "highest_filled_state_shares": {"Si": 0.05, "O": 0.95, "Hf": 0.0, "U": 0.0, "P": 0.0}, "lowest_empty_state_shares": {"Si": 0.0, "O": 0.11, "Hf": 0.0, "U": 0.89, "P": 0.0}, "threshold_shift_V": 0.87, "largest_force_left_eV_per_angstrom": 0.367, "dopants": {"P": {"effective_coordination_number": 3.91, "oxygen_bond_angstrom": 1.541, "share_of_its_oxygens_on_Si": 0.13, "share_of_its_oxygens_on_Hf": 0.4}, "U": {"effective_coordination_number": 4.4, "oxygen_bond_angstrom": 2.029, "share_of_its_oxygens_on_Si": 0.11, "share_of_its_oxygens_on_Hf": 0.58}}, "Si_O_Si_bridges": 46, "oxygens_on_one_Si": 5, "O_O_bonds": 0}, "structure_from_the_learned_potentials": {"cell_angstrom": [10.5, 10.5, 30.0], "elements": "Si O Si O O Si Si O Si O O O O Si O Si O O O O Si O Si O O Si Si Si O O O O Si O O Si O O O Si O O O Si O Si O O O O O O O Si Si O O O O O O O Si Si Si O Si O O Si O O Hf Hf Hf Hf Hf O O O Hf Hf O Hf Hf O O O O O O Hf O O O O O O Hf Hf O Hf O O O O O O Hf O O O Hf O Hf O Hf Hf O O O O O Hf O Hf O O O O O Hf Hf O Hf Hf O O O O O O O O O O O U O U O P P O O O O O O O O O P U U O O O P O O O O O", "tags": "111100101001000000000101111000010101001010100010101100110001111111110011222122222111221121121212111112121112121222121121221212121221122121112122111111111111111111111111111111", "positions_angstrom": [[7.709, 4.997, 8.764], [2.288, 3.531, 10.716], [8.019, 7.012, 14.266], [0.473, 9.721, 10.328], [0.617, 8.298, 5.523], [5.634, 7.336, 8.204], [3.224, 4.271, 11.824], [6.863, 6.361, 8.654], [7.786, 8.793, 12.709], [8.092, 10.269, 7.6], [0.619, 5.64, 5.659], [4.946, 7.879, 9.518], [3.835, 1.949, 5.033], [0.667, 4.243, 6.489], [4.625, 6.351, 7.378], [8.202, 0.136, 6.005], [4.425, 3.103, 7.274], [7.179, 9.641, 5.193], [0.771, 4.534, 8.088], [8.822, 2.155, 8.234], [4.677, 1.736, 8.113], [7.072, 4.138, 10.027], [8.435, 2.931, 6.867], [2.855, 9.583, 9.228], [4.756, 4.246, 11.357], [2.069, 6.859, 11.336], [2.558, 2.012, 10.261], [1.352, 7.004, 6.119], [7.817, 1.752, 5.882], [5.42, 7.312, 5.032], [9.778, 3.491, 6.167], [2.638, 8.599, 14.732], [3.579, 0.453, 5.676], [6.134, 1.956, 11.296], [2.006, 3.444, 6.056], [3.979, 8.95, 10.2], [9.753, 10.49, 5.525], [1.272, 7.04, 7.753], [3.161, 8.065, 11.285], [5.799, 8.831, 5.598], [4.988, 10.13, 10.681], [2.869, 7.014, 5.571], [5.556, 3.264, 15.975], [7.788, 0.97, 8.648], [6.238, 1.427, 8.437], [0.658, 9.84, 6.021], [9.258, 5.32, 8.938], [2.009, 0.063, 5.466], [10.081, 7.414, 9.587], [0.725, 9.852, 7.63], [7.695, 0.314, 10.125], [6.36, 8.713, 16.606], [3.978, 0.544, 7.254], [3.627, 3.347, 5.879], [10.254, 8.362, 10.824], [1.461, 1.308, 9.337], [5.976, 8.555, 7.191], [4.214, 4.76, 5.28], [7.401, 4.099, 7.39], [0.746, 7.623, 12.01], [0.042, 6.881, 19.016], [3.977, 1.926, 9.544], [6.263, 3.597, 11.307], [0.366, 6.043, 8.843], [6.375, 0.374, 11.096], [2.704, 5.714, 12.305], [1.358, 10.19, 9.067], [8.947, 8.802, 11.618], [4.566, 9.791, 5.115], [4.319, 6.324, 5.775], [8.918, 1.328, 13.27], [1.562, 6.042, 10.061], [6.852, 4.441, 23.437], [9.439, 2.688, 24.535], [4.189, 9.69, 24.528], [7.224, 2.992, 17.289], [9.441, 9.688, 24.533], [8.292, 0.942, 24.961], [5.443, 6.189, 22.952], [2.721, 6.19, 23.148], [1.605, 4.441, 23.439], [0.871, 6.086, 20.688], [1.473, 7.852, 21.372], [9.754, 8.678, 18.326], [9.438, 6.187, 24.534], [5.483, 4.444, 24.912], [9.704, 8.952, 20.385], [9.199, 2.427, 17.871], [0.233, 7.943, 24.901], [4.499, 0.632, 16.808], [3.056, 8.662, 17.206], [1.606, 7.942, 23.431], [6.883, 8.429, 21.148], [8.291, 4.441, 24.963], [2.079, 1.381, 17.114], [0.232, 4.436, 24.909], [9.211, 1.291, 20.741], [1.009, 9.871, 18.751], [6.234, 6.858, 17.017], [5.072, 9.33, 20.897], [1.645, 4.252, 21.291], [6.854, 7.936, 23.433], [7.225, 1.172, 16.032], [2.718, 2.693, 23.151], [1.364, 1.176, 21.318], [3.567, 1.674, 19.316], [1.722, 3.494, 15.776], [0.194, 2.683, 22.953], [0.015, 2.721, 20.825], [7.973, 6.187, 23.141], [6.442, 0.566, 21.283], [5.44, 2.699, 22.952], [6.856, 0.941, 23.433], [2.718, 9.692, 23.14], [6.425, 10.463, 17.498], [5.482, 0.942, 24.9], [3.047, 3.473, 19.651], [1.061, 9.756, 20.771], [8.292, 7.934, 24.961], [3.502, 3.814, 17.707], [7.968, 2.693, 23.146], [3.042, 7.945, 24.958], [9.683, 4.715, 20.332], [4.189, 2.692, 24.538], [3.068, 9.741, 20.345], [1.603, 0.941, 23.434], [1.074, 3.059, 19.075], [3.042, 0.939, 24.959], [6.445, 1.804, 18.498], [0.191, 9.692, 22.948], [5.483, 7.941, 24.904], [8.049, 10.145, 20.608], [3.129, 10.38, 18.419], [3.042, 4.444, 24.968], [4.19, 6.192, 24.537], [9.024, 5.526, 18.546], [5.441, 9.687, 22.945], [10.083, 4.804, 17.091], [5.478, 1.588, 13.826], [7.228, 7.236, 12.821], [0.198, 6.186, 22.954], [7.198, 4.878, 17.971], [0.232, 0.936, 24.907], [7.965, 9.688, 23.151], [10.348, 8.762, 16.32], [8.279, 3.382, 15.273], [10.314, 1.356, 15.361], [0.514, 8.08, 14.613], [1.77, 6.815, 15.959], [7.029, 2.389, 14.265], [8.364, 8.706, 14.267], [10.249, 1.015, 13.889], [2.389, 1.853, 13.148], [2.717, 1.219, 11.763], [0.26, 10.097, 13.629], [4.537, 4.788, 20.33], [4.925, 6.532, 18.558], [7.172, 6.246, 15.351], [2.612, 5.988, 19.534], [8.143, 9.979, 18.579], [6.977, 3.892, 12.724], [8.207, 7.286, 17.979], [4.154, 6.208, 19.835], [0.315, 2.89, 16.92], [3.68, 2.397, 16.313], [5.155, 9.773, 18.952], [4.335, 6.928, 15.88], [0.812, 1.999, 13.129], [3.055, 7.724, 16.001], [4.333, 7.369, 20.795], [2.996, 3.292, 13.158], [6.805, 10.032, 12.436], [9.598, 6.55, 14.262], [2.858, 1.161, 14.373]]}, "structure_after_r2SCAN": {"cell_angstrom": [10.5, 10.5, 30.0], "elements": "Si O Si O O Si Si O Si O O O O Si O Si O O O O Si O Si O O Si Si Si O O O O Si O O Si O O O Si O O O Si O Si O O O O O O O Si Si O O O O O O O Si Si Si O Si O O Si O O Hf Hf Hf Hf Hf O O O Hf Hf O Hf Hf O O O O O O Hf O O O O O O Hf Hf O Hf O O O O O O Hf O O O Hf O Hf O Hf Hf O O O O O Hf O Hf O O O O O Hf Hf O Hf Hf O O O O O O O O O O O U O U O P P O O O O O O O O O P U U O O O P O O O O O", "tags": "111100101001000000000101111000010101001010100010101100110001111111110011222122222111221121121212111112121112121222121121221212121221122121112122111111111111111111111111111111", "positions_angstrom": [[7.704, 4.994, 8.762], [2.302, 3.525, 10.726], [7.888, 6.954, 14.246], [0.519, 9.67, 10.341], [0.617, 8.298, 5.523], [5.634, 7.336, 8.204], [3.223, 4.25, 11.851], [6.863, 6.361, 8.654], [7.769, 8.748, 12.681], [8.092, 10.269, 7.6], [0.619, 5.64, 5.659], [4.963, 7.876, 9.531], [3.835, 1.949, 5.033], [0.667, 4.243, 6.489], [4.625, 6.351, 7.378], [8.202, 0.136, 6.005], [4.425, 3.103, 7.274], [7.179, 9.641, 5.193], [0.771, 4.534, 8.088], [8.822, 2.155, 8.234], [4.677, 1.736, 8.113], [7.071, 4.144, 10.037], [8.435, 2.931, 6.867], [2.871, 9.556, 9.197], [4.764, 4.194, 11.418], [2.1, 6.848, 11.338], [2.582, 1.994, 10.308], [1.352, 7.004, 6.119], [7.817, 1.752, 5.882], [5.42, 7.312, 5.032], [9.778, 3.491, 6.167], [2.465, 8.543, 14.784], [3.579, 0.453, 5.676], [6.184, 1.938, 11.294], [2.006, 3.444, 6.056], [3.984, 8.949, 10.19], [9.753, 10.49, 5.525], [1.272, 7.04, 7.753], [3.157, 8.078, 11.284], [5.799, 8.831, 5.598], [4.98, 10.135, 10.677], [2.869, 7.014, 5.571], [5.471, 3.271, 15.892], [7.788, 0.97, 8.648], [6.238, 1.427, 8.437], [0.658, 9.84, 6.021], [9.26, 5.314, 8.937], [2.009, 0.063, 5.466], [10.07, 7.381, 9.62], [0.725, 9.852, 7.63], [7.705, 0.285, 10.116], [6.13, 8.691, 16.568], [3.978, 0.544, 7.254], [3.627, 3.347, 5.879], [10.286, 8.332, 10.844], [1.477, 1.282, 9.391], [5.976, 8.555, 7.191], [4.214, 4.76, 5.28], [7.401, 4.099, 7.39], [0.761, 7.582, 12.055], [-0.166, 6.969, 18.952], [3.986, 1.908, 9.559], [6.277, 3.577, 11.311], [0.376, 6.038, 8.842], [6.38, 0.354, 11.078], [2.745, 5.718, 12.306], [1.377, 10.176, 9.066], [9.008, 8.778, 11.689], [4.566, 9.791, 5.115], [4.319, 6.324, 5.775], [8.915, 1.218, 13.298], [1.575, 6.046, 10.066], [6.622, 4.662, 23.389], [9.209, 2.909, 24.487], [3.959, 9.911, 24.48], [7.108, 3.028, 17.199], [9.211, 9.909, 24.485], [8.062, 1.162, 24.913], [5.212, 6.41, 22.904], [2.491, 6.411, 23.1], [1.375, 4.662, 23.391], [0.654, 6.292, 20.662], [1.213, 8.084, 21.311], [9.478, 8.746, 18.314], [9.208, 6.408, 24.487], [5.253, 4.665, 24.864], [9.433, 8.972, 20.345], [9.036, 2.439, 17.922], [0.002, 8.164, 24.853], [4.211, 0.48, 16.68], [2.777, 8.535, 17.273], [1.375, 8.162, 23.384], [6.598, 8.588, 21.15], [8.061, 4.662, 24.915], [1.919, 1.4, 17.217], [0.002, 4.657, 24.861], [9.205, 1.207, 20.762], [0.71, 9.936, 18.705], [6.053, 6.834, 17.024], [4.773, 9.521, 20.87], [1.402, 4.427, 21.259], [6.624, 8.157, 23.385], [7.12, 1.102, 16.019], [2.488, 2.914, 23.104], [1.255, 1.43, 21.249], [3.372, 1.822, 19.098], [1.585, 3.518, 15.93], [-0.036, 2.904, 22.905], [-0.207, 2.856, 20.804], [7.743, 6.408, 23.093], [6.222, 0.758, 21.155], [5.209, 2.92, 22.904], [6.625, 1.162, 23.386], [2.488, 9.913, 23.092], [6.182, 10.436, 17.421], [5.251, 1.163, 24.852], [2.84, 3.586, 19.763], [0.71, 9.993, 20.75], [8.062, 8.155, 24.913], [3.408, 4.013, 17.833], [7.738, 2.914, 23.099], [2.812, 8.166, 24.91], [9.468, 4.816, 20.312], [3.959, 2.913, 24.49], [2.76, 9.942, 20.316], [1.373, 1.162, 23.386], [0.921, 3.192, 19.071], [2.812, 1.16, 24.911], [5.791, 1.968, 18.132], [-0.039, 9.913, 22.9], [5.252, 8.162, 24.856], [7.808, 10.208, 20.643], [2.803, 10.308, 18.354], [2.811, 4.665, 24.921], [3.96, 6.412, 24.489], [8.85, 5.583, 18.513], [5.211, 9.908, 22.897], [9.922, 4.84, 17.082], [5.494, 1.482, 13.729], [7.186, 7.197, 12.77], [-0.032, 6.407, 22.906], [7.036, 4.892, 17.913], [0.002, 1.157, 24.859], [7.735, 9.909, 23.103], [10.189, 8.658, 16.268], [8.195, 3.338, 15.315], [10.244, 1.328, 15.428], [0.372, 7.993, 14.579], [1.57, 6.726, 15.912], [7.005, 2.299, 14.215], [8.298, 8.629, 14.271], [10.241, 0.971, 13.958], [2.41, 1.856, 13.241], [2.739, 1.244, 11.833], [0.24, 10.017, 13.788], [4.297, 4.942, 20.438], [4.786, 6.592, 18.616], [7.009, 6.252, 15.342], [2.412, 6.117, 19.529], [7.857, 10.074, 18.583], [6.997, 3.851, 12.74], [7.978, 7.331, 17.962], [3.941, 6.343, 19.863], [0.177, 2.911, 16.949], [3.747, 2.393, 16.783], [4.88, 9.85, 18.915], [4.137, 6.863, 15.933], [0.803, 1.91, 13.201], [2.852, 7.637, 16.039], [4.074, 7.554, 20.768], [2.907, 3.332, 13.2], [6.804, 9.984, 12.405], [9.481, 6.479, 14.28], [2.883, 1.211, 14.472]]}, "run_times": ["melt and quench of 2 cells with the learned potential PET-MAD, 64 runs (174 atoms): 2,369 to 5,615 s each on 4 vCPUs (AMD EPYC, Intel Xeon).", "r²SCAN relaxation, 128 runs (174 atoms): 483 to 8,116 s each on 16 vCPUs (AMD EPYC, Intel Xeon).", "HSE06 single point, 4 runs (174 atoms): 619 to 844 s each on 16 vCPUs (AMD EPYC)."]}